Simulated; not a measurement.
{"formula": "C2H12Cl2N8O10Sr", "space_group": "P-1", "property": "electric field gradients and quadrupole couplings", "method": {"name": "r²SCAN+rVV10", "program": "dft", "known_error": "In our tests on 74 crystals, 83 quadrupole couplings of various elements lay typically 10% from the measured ones, and within 25% four times in five, though small ones can be far off."}, "notes": ["The gradients are for atoms at rest. Vzz is the tensor's principal value of largest size. A coupling is the size of eQVzz/h, for the isotope's tabulated quadrupole moment Q (Stone, IAEA, INDC(NDS)-0833, 2021). A site's number counts its element's sites in the structure's order.", "Our tests had no ²H, and no ¹⁴N in a molecule. Where water or a CH₃, NH₃ or NH₄ group turns, a measured coupling is an average, and can be far smaller.", "The remaining notes are on the crystal's structure and ground state.", "The gap in r²SCAN+rVV10 is typically 20 to 30% too narrow, by our tests."], "caution": "Some of these results are doubtful; see the notes after them.", "values": {"sites": {"Sr": {"Vzz_1e21_V_per_m2": 3.82, "asymmetry": 0.69, "isotope": "87Sr", "quadrupole_coupling_size_MHz": 28.2, "highest_NQR_line_MHz": 4.51}, "C1": {"Vzz_1e21_V_per_m2": 2.65, "asymmetry": 0.07}, "C2": {"Vzz_1e21_V_per_m2": 2.66, "asymmetry": 0.07}, "O1": {"Vzz_1e21_V_per_m2": 12.0, "asymmetry": 0.96, "isotope": "17O", "quadrupole_coupling_size_MHz": 7.44, "highest_NQR_line_MHz": 1.98}, "O2": {"Vzz_1e21_V_per_m2": 19.6, "asymmetry": 0.02, "isotope": "17O", "quadrupole_coupling_size_MHz": 12.2, "highest_NQR_line_MHz": 3.65}, "O3": {"Vzz_1e21_V_per_m2": 19.8, "asymmetry": 0.04, "isotope": "17O", "quadrupole_coupling_size_MHz": 12.3, "highest_NQR_line_MHz": 3.68}, "O4": {"Vzz_1e21_V_per_m2": 19.9, "asymmetry": 0.06, "isotope": "17O", "quadrupole_coupling_size_MHz": 12.3, "highest_NQR_line_MHz": 3.7}, "O5": {"Vzz_1e21_V_per_m2": 19.6, "asymmetry": 0.06, "isotope": "17O", "quadrupole_coupling_size_MHz": 12.2, "highest_NQR_line_MHz": 3.65}, "O6": {"Vzz_1e21_V_per_m2": 19.8, "asymmetry": 0.02, "isotope": "17O", "quadrupole_coupling_size_MHz": 12.2, "highest_NQR_line_MHz": 3.67}, "O7": {"Vzz_1e21_V_per_m2": 19.7, "asymmetry": 0.06, "isotope": "17O", "quadrupole_coupling_size_MHz": 12.2, "highest_NQR_line_MHz": 3.66}, "O8": {"Vzz_1e21_V_per_m2": 12.0, "asymmetry": 0.97, "isotope": "17O", "quadrupole_coupling_size_MHz": 7.41, "highest_NQR_line_MHz": 1.97}, "O9": {"Vzz_1e21_V_per_m2": 19.7, "asymmetry": 0.04, "isotope": "17O", "quadrupole_coupling_size_MHz": 12.2, "highest_NQR_line_MHz": 3.65}, "O10": {"Vzz_1e21_V_per_m2": 19.2, "asymmetry": 0.05, "isotope": "17O", "quadrupole_coupling_size_MHz": 11.9, "highest_NQR_line_MHz": 3.57}, "N1": {"Vzz_1e21_V_per_m2": -11.6, "asymmetry": 0.53, "isotope": "14N", "quadrupole_coupling_size_MHz": 5.72, "highest_NQR_line_MHz": 5.04}, "N2": {"Vzz_1e21_V_per_m2": -11.4, "asymmetry": 0.85, "isotope": "14N", "quadrupole_coupling_size_MHz": 5.63, "highest_NQR_line_MHz": 5.41}, "N3": {"Vzz_1e21_V_per_m2": -11.3, "asymmetry": 0.81, "isotope": "14N", "quadrupole_coupling_size_MHz": 5.59, "highest_NQR_line_MHz": 5.33}, "N4": {"Vzz_1e21_V_per_m2": -11.7, "asymmetry": 0.54, "isotope": "14N", "quadrupole_coupling_size_MHz": 5.8, "highest_NQR_line_MHz": 5.14}, "N5": {"Vzz_1e21_V_per_m2": -12.0, "asymmetry": 0.48, "isotope": "14N", "quadrupole_coupling_size_MHz": 5.93, "highest_NQR_line_MHz": 5.17}, "N6": {"Vzz_1e21_V_per_m2": -11.4, "asymmetry": 0.82, "isotope": "14N", "quadrupole_coupling_size_MHz": 5.66, "highest_NQR_line_MHz": 5.41}, "N7": {"Vzz_1e21_V_per_m2": -11.7, "asymmetry": 0.75, "isotope": "14N", "quadrupole_coupling_size_MHz": 5.77, "highest_NQR_line_MHz": 5.42}, "N8": {"Vzz_1e21_V_per_m2": -11.8, "asymmetry": 0.52, "isotope": "14N", "quadrupole_coupling_size_MHz": 5.81, "highest_NQR_line_MHz": 5.11}, "H1": {"Vzz_1e21_V_per_m2": 3.39, "asymmetry": 0.17, "isotope": "2H", "quadrupole_coupling_size_MHz": 0.234, "highest_NQR_line_MHz": 0.185}, "H2": {"Vzz_1e21_V_per_m2": 3.37, "asymmetry": 0.16, "isotope": "2H", "quadrupole_coupling_size_MHz": 0.233, "highest_NQR_line_MHz": 0.184}, "H3": {"Vzz_1e21_V_per_m2": 3.21, "asymmetry": 0.25, "isotope": "2H", "quadrupole_coupling_size_MHz": 0.222, "highest_NQR_line_MHz": 0.18}, "H4": {"Vzz_1e21_V_per_m2": 3.45, "asymmetry": 0.17, "isotope": "2H", "quadrupole_coupling_size_MHz": 0.238, "highest_NQR_line_MHz": 0.189}, "H5": {"Vzz_1e21_V_per_m2": 3.35, "asymmetry": 0.15, "isotope": "2H", "quadrupole_coupling_size_MHz": 0.231, "highest_NQR_line_MHz": 0.182}, "H6": {"Vzz_1e21_V_per_m2": 3.29, "asymmetry": 0.22, "isotope": "2H", "quadrupole_coupling_size_MHz": 0.227, "highest_NQR_line_MHz": 0.183}, "H7": {"Vzz_1e21_V_per_m2": 3.34, "asymmetry": 0.25, "isotope": "2H", "quadrupole_coupling_size_MHz": 0.231, "highest_NQR_line_MHz": 0.187}, "H8": {"Vzz_1e21_V_per_m2": 3.51, "asymmetry": 0.15, "isotope": "2H", "quadrupole_coupling_size_MHz": 0.243, "highest_NQR_line_MHz": 0.191}, "H9": {"Vzz_1e21_V_per_m2": 3.41, "asymmetry": 0.15, "isotope": "2H", "quadrupole_coupling_size_MHz": 0.236, "highest_NQR_line_MHz": 0.186}, "H10": {"Vzz_1e21_V_per_m2": 3.32, "asymmetry": 0.17, "isotope": "2H", "quadrupole_coupling_size_MHz": 0.23, "highest_NQR_line_MHz": 0.182}, "H11": {"Vzz_1e21_V_per_m2": 3.4, "asymmetry": 0.22, "isotope": "2H", "quadrupole_coupling_size_MHz": 0.235, "highest_NQR_line_MHz": 0.189}, "H12": {"Vzz_1e21_V_per_m2": 3.33, "asymmetry": 0.16, "isotope": "2H", "quadrupole_coupling_size_MHz": 0.23, "highest_NQR_line_MHz": 0.182}, "Cl1": {"Vzz_1e21_V_per_m2": 0.4, "asymmetry": 0.79, "Vzz_axis": "at 81° to its shortest bond (to O)", "isotope": "35Cl", "quadrupole_coupling_size_MHz": 0.792, "highest_NQR_line_MHz": 0.435}, "Cl2": {"Vzz_1e21_V_per_m2": -1.03, "asymmetry": 0.75, "Vzz_axis": "towards a neighbouring O", "isotope": "35Cl", "quadrupole_coupling_size_MHz": 2.03, "highest_NQR_line_MHz": 1.11}}}, "structure": {"cell": {"a": 8.733, "b": 9.646, "c": 10.092, "alpha": 107.52, "beta": 107.6, "gamma": 104.94}, "sites": [["Sr", "2i", 0.2464, 0.4832, 0.5015], ["C", "2i", 0.108, 0.5503, 0.7866], ["C", "2i", 0.3725, 0.1956, 0.3373], ["O", "2i", 0.0584, 0.5259, 0.6488], ["O", "2i", 0.2069, -0.0121, 0.9175], ["O", "2i", 0.2126, 0.1081, 0.746], ["O", "2i", 0.2375, 0.795, 0.1981], ["O", "2i", 0.2638, 0.7046, 0.3929], ["O", "2i", 0.3048, 0.2667, 1.0076], ["O", "2i", 0.3525, 0.5982, 0.1986], ["O", "2i", 0.4323, 0.3413, 0.412], ["O", "2i", 0.4776, 0.1367, 0.93], ["O", "2i", 0.4835, 0.1397, 0.6155], ["N", "2i", 0.0351, 0.6171, 0.8752], ["N", "2i", 0.0871, 0.3247, 0.1885], ["N", "2i", 0.1506, 0.1624, 0.427], ["N", "2i", 0.2154, 0.0999, 0.3197], ["N", "2i", 0.2349, 0.5082, 0.8564], ["N", "2i", 0.3354, 0.4603, 0.7807], ["N", "2i", 0.3831, 0.789, 0.722], ["N", "2i", 0.454, 0.1228, 0.2648], ["H", "2i", 0.0202, 0.0984, 0.3768], ["H", "2i", 0.0283, 0.2058, 0.1505], ["H", "2i", 0.1019, 0.6664, 0.9905], ["H", "2i", 0.1811, 0.3462, 0.1493], ["H", "2i", 0.2019, 0.1412, 0.5206], ["H", "2i", 0.1947, -0.0163, 0.2867], ["H", "2i", 0.2768, 0.5356, 0.9699], ["H", "2i", 0.2961, 0.8305, 0.6721], ["H", "2i", 0.33, 0.3525, 0.7772], ["H", "2i", 0.3898, 0.8117, 0.8295], ["H", "2i", 0.4064, 0.004, 0.2094], ["H", "2i", 0.4613, 0.5376, 0.8426], ["Cl", "2i", 0.3006, 0.1242, 0.9009], ["Cl", "2i", 0.3455, 0.7401, 0.2953]], "relaxed_in": "r²SCAN+rVV10", "starting_structure": "a measured one from the Crystallography Open Database"}, "ground_state": {"method": "r²SCAN+rVV10", "program": "dft", "energy_above_hull_meV_per_atom": 604, "magnetic_order": "none"}, "notes_on_the_results": {"notes": ["By Löwdin's projections, Cl1's p orbital along the axis of Vzz holds 1.01 electrons, and the two across it 1.01 each on average; Cl2's p orbital along the axis of Vzz holds 1.00 electrons, and the two across it 1.01 each on average. These counts move charge from anions to cations, so they compare only between sites with like neighbours, and to about 0.03 electron. In our tests an imbalance of under 0.2 electron followed the gradient poorly.", "Where the asymmetry is near 1, Vzz's sign and axis say little."]}, "run_times": {"this_property": ["r²SCAN+rVV10 single point with electric field gradients (70 atoms, 80 k-points): 42 s on 16 vCPUs (AMD EPYC).", "r²SCAN+rVV10 single point (70 atoms, 80 k-points): 67 s on 16 vCPUs (AMD EPYC).", "Together these used 29 vCPU-minutes."]}}